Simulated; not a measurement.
{"formula": "BiScS2", "space_group": "P3m1", "property": "orbital make-up of the electronic states", "method": {"name": "r²SCAN+rVV10, with Löwdin's projections of the states", "program": "our DFT code", "known_error": "In our tests on 61 crystals, our DFT code and VASP agreed within 0.05 eV on a centre and 1 point on a share nine times in ten, but another choice of orbitals often changes a share by 10 to 60% of itself, and typically moves a centre by 0.1 eV, or by 0.3 for an early metal's d and 0.7 for a metal's p."}, "notes": ["Our DFT code projects the states on free atoms' orbitals, made orthogonal by Löwdin's method, and our own script averages over energy, so counts and shares are approximate.", "A shell's centre is the mean energy of the middle 80% of its filled states, over all its element's atoms, and its marks are the means around their 10% and 90% points. Its count includes its share of the bonds, so a formally empty shell has one too.", "Energies are from the Fermi level, and states are counted down to −17 eV. A shell may have gaps between its marks, so its centre is a mean and needn't be a level. Weight in a distant band can pull a mark far out, and the centre too.", "Densities of states are of both spins, and are converged to about 5%, except beside narrow peaks and in dips. Those at the Fermi level are averaged over about 0.1 eV, so beside a steep edge they take in its tail.", "The rest of the states lies in shells that aren't named, such as most elements' outer s, or in no orbital, as between the atoms. Most metals' empty p shells aren't projected on, so their neighbours' counts and shares take in part of that weight.", "The d shell of Sc is wide enough to take in part of the neighbours' states, so its weight in the filled states and at the Fermi level can be too high.", "These states are calculated without spin–orbit coupling, which would split Bi 6p."], "values": {"filled_shells": {"Bi 6s": {"electrons_per_atom": 1.9, "centre_eV": -10.97, "lower_mark_eV": -13.4, "upper_mark_eV": -6.9}, "Bi 6p": {"electrons_per_atom": 2.7, "centre_eV": -2.98, "lower_mark_eV": null, "upper_mark_eV": -0.6}, "Sc 3d": {"electrons_per_atom": 1.6, "centre_eV": null, "lower_mark_eV": null, "upper_mark_eV": -2.2}, "S 3p": {"electrons_per_atom": 4.8, "centre_eV": -3.46, "lower_mark_eV": -5.1, "upper_mark_eV": -2.0}}, "states_at_the_fermi_level_per_eV_per_atom": 0.14, "mean_states_per_eV_per_atom_in_ranges_from_the_fermi_level": {"−1.5 to 0 eV": 0.17, "−0.3 to 0 eV": 0.14, "0 to 0.3 eV": 0.15, "0 to 1.5 eV": 0.43}, "shares_at_the_fermi_level_percent": {"Bi 6p": 81, "Sc 3d": 7, "S 3p": 6, "Bi 6s": 2, "the rest": 4}, "states_at_the_fermi_level_per_eV_per_atom_of_its_element": {"Bi 6s": 0.014, "Bi 6p": 0.46, "Sc 3d": 0.039, "S 3p": 0.017}}, "structure": {"cell": {"a": 3.643, "c": 8.24}, "sites": [["Bi", "1a", 0, 0, 0], ["Sc", "1b", "1/3", "2/3", 0.4976], ["S", "1a", 0, 0, 0.3158], ["S", "1c", "2/3", "1/3", 0.6668]], "relaxed_in": "r²SCAN+rVV10", "starting_structure": "a calculated one from the Alexandria database"}, "ground_state": {"method": "r²SCAN+rVV10", "program": "our DFT code", "energy_above_hull_meV_per_atom": 77, "magnetic_order": "none"}, "notes_on_the_results": {"notes": ["Part of Sc 3d lies far down, among the s bands, which pull its lower mark down to −10.7 eV, and can pull its centre too, which comes out at −3.97 eV, so neither is given as a value.", "Part of Bi 6p lies far down, among the s bands, which pull its lower mark down to −7.8 eV, so that isn't given as a value.", "Within 1.5 eV of the Fermi level the density of states, per eV and atom and averaged over about 0.1 eV, is highest (0.74) at +1.45 eV. Within 1.5 eV of the Fermi level it is lowest (0.14) at the Fermi level."]}, "run_times": {"this_property": ["Our DFT code, r²SCAN+rVV10 single point with density of states (4 atoms, 605 k-points, 3,528-point k-mesh for the density of states): 12 s on 16 vCPUs (Intel Xeon)."]}}